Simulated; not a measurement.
{"material": "amorphous Si₉₄N₆ at 2.399 g/cm³", "nominal_atomic_percent": {"N": 6.0, "Si": 94.0}, "how_its_cells_were_made": "Learned potentials (NEPs) cooled 6 melts of about 100 atoms (starting temperature 2000 to 2200 K) at 3.7 to 14 K/ps, at the stated density. Of several coolings of each, the amorphous one of lowest energy was annealed by the learned potential PET-MAD. The amorphous ones were 6 from NEP89. VASP, in r²SCAN+rVV10 without spin, then relaxed each glass's atoms at 0 K. Springs hindered gas molecules from forming while it was hot. The density is an input. So fast a quench leaves far more dangling bonds than a real film has, and the composition may really crystallise or unmix.", "cell": "Number 6 of 6. One cell's values scatter about the glass's.", "atoms_in_the_cell": {"N": 6, "Si": 94}, "structure": {"method": "A learned potential's quench, last relaxed in r²SCAN+rVV10 by our DFT code.", "cubic_cell_side_angstrom": 12.354, "positions_angstrom": {"N": [[5.93, 7.41, 8.39], [5.42, 11.84, 6.82], [8.14, 7.15, 10.13], [12.17, 8.49, 10.89], [6.21, 5.15, 10.18], [7.3, 4.51, 4.3]], "Si": [[11.43, 10.24, 5.19], [6.59, 11.46, 10.61], [12.12, 0.36, 8.19], [7.41, 2.88, 3.61], [8.16, 5.01, 7.46], [1.65, 11.0, 12.15], [2.48, 9.3, 1.05], [10.05, 2.88, 9.81], [2.79, 1.25, 7.52], [3.56, 4.38, 11.96], [5.21, 8.2, 11.37], [6.54, 6.64, 6.96], [7.62, 7.09, 1.86], [9.66, 10.43, 3.47], [1.2, 8.77, 8.02], [1.51, 6.98, 4.12], [7.75, 1.17, 5.22], [11.45, 1.09, 10.32], [6.79, 9.56, 4.74], [3.43, 7.92, 5.05], [7.1, 8.75, 0.34], [5.17, 8.94, 8.08], [0.97, 8.77, 2.74], [10.33, 11.65, 11.47], [2.29, 3.51, 3.73], [9.22, 6.52, 8.89], [1.16, 7.6, 10.16], [8.46, 5.25, 0.68], [3.19, 9.29, 6.9], [4.36, 10.4, 1.86], [4.59, 6.08, 5.92], [4.49, 2.59, 6.56], [1.0, 10.87, 8.9], [8.11, 2.35, 10.93], [4.63, 4.43, 9.82], [3.57, 6.1, 1.1], [12.34, 12.19, 2.19], [0.68, 2.3, 7.03], [5.41, 6.7, 2.51], [8.83, 1.27, 0.52], [11.07, 3.53, 2.72], [1.17, 1.76, 11.26], [10.53, 11.72, 6.78], [6.26, 10.9, 0.55], [1.75, 0.66, 0.93], [0.9, 10.83, 3.86], [10.83, 4.75, 4.73], [5.61, 5.05, 4.15], [0.0, 4.68, 1.1], [1.35, 4.63, 7.49], [4.95, 8.8, 3.52], [5.54, 1.8, 2.26], [6.95, 4.27, 11.54], [0.12, 6.1, 5.81], [10.75, 3.07, 6.37], [8.69, 10.6, 10.13], [8.93, 3.22, 1.83], [10.04, 1.12, 5.35], [6.44, 6.86, 9.96], [7.24, 0.16, 1.82], [8.59, 5.36, 5.16], [9.29, 8.13, 3.2], [11.2, 8.57, 1.76], [2.98, 7.69, 11.85], [2.64, 12.29, 4.47], [8.92, 2.84, 7.77], [11.77, 8.26, 6.55], [10.77, 5.09, 9.98], [0.69, 5.31, 9.69], [8.21, 7.73, 5.46], [2.91, 11.2, 10.2], [1.8, 5.41, 2.46], [10.62, 5.66, 12.22], [4.9, 2.15, 10.39], [6.48, 10.42, 6.87], [9.57, 8.29, 7.35], [12.19, 10.28, 10.85], [3.66, 0.25, 2.38], [4.9, 10.06, 10.02], [10.88, 7.9, 11.93], [8.75, 10.5, 7.79], [6.74, 1.13, 9.45], [11.51, 1.43, 3.57], [1.15, 1.79, 4.73], [7.68, 11.57, 3.91], [3.68, 11.64, 6.52], [1.3, 4.02, 11.59], [5.24, 2.93, 0.2], [8.75, 8.48, 11.09], [10.67, 10.84, 1.37], [2.93, 1.12, 9.86], [4.44, 3.07, 4.21], [3.76, 4.62, 7.56], [6.23, 1.05, 7.09]]}}, "density": {"method": "It's an input.", "g_per_cm3": 2.4}, "pressure": {"method": "The static pressure at that density, in r²SCAN+rVV10 by our DFT code.", "known_error": "It was within 1.5 GPa of VASP's in 19 films. It depends on the quench, and isn't a prediction of a deposited film's stress.", "gpa": 1.4}, "thermal_conductivity": {"method": "Calculated by the harmonic theory of Allen and Feldman, in r²SCAN+rVV10 without spin, by our plane-wave PAW DFT code. That relaxed the cell's atoms again at its volume, to 0.003 eV/Å, and found its force constants by perturbation theory, at 500 eV and the k-point (¼, ¼, ¼). They were interpolated to 4×4×4 wavevectors. The long-ranged forces of the Born charges are left out in this cell, where the filled and empty levels at that k-point, which may be a defect's, lie within 0.5 eV, and the levels there are smeared by 0.05 eV. A mode's diffusivity sums its couplings to the others by the heat flux, and we gave that sum's delta function a Gaussian's standard deviation of 1.2 meV, which is four spacings of the lower half of the modes. The modes have Bose–Einstein statistics, and the structure is frozen at every temperature. Anharmonicity, the long free paths of sound waves, any electrons' heat and a film's interfaces are left out.", "known_error": "It failed its check, and can read far too low. For 17 films of silicon nitride, silicon and carbon at room temperature, it gave a median 0.7 of the measured value, and 0.4 to 1.0 for eight in ten. It told them apart no better than one constant does. Hydrogenated silicon came out at a third of the measured value, and a bulk diamond-like carbon at under a tenth. Three carbon films read 0.8 to 1.5 at room temperature, and 0.4 to 0.9 at 100 K.", "cautions": ["Some of these results are doubtful; see the notes after them."], "at_300_k_w_per_m_k": 0.821, "along_x_y_and_z_at_300_k_w_per_m_k": [0.863, 0.786, 0.815], "by_temperature_w_per_m_k": {"100 K": 0.476, "150 K": 0.638, "200 K": 0.731, "250 K": 0.787, "300 K": 0.821, "400 K": 0.86, "500 K": 0.879, "600 K": 0.89}, "notes_on_the_results": {"cautions": ["In this cell, halving or doubling the Gaussian changes the value at 100 K by 14%."]}}, "run_times": ["r²SCAN+rVV10 relaxation, perturbation theory and Allen–Feldman sums in our DFT code (100 atoms): 1,510 s on 16 vCPUs (AMD EPYC)."]}